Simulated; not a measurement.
{"formula": "Ba4Pt2Zn", "space_group": "Cm", "property": "orbital make-up of the electronic states", "method": {"name": "r²SCAN, with Löwdin's projections of the states", "program": "our DFT code", "known_error": "In our tests on 61 crystals, our DFT code and VASP agreed within 0.05 eV on a centre and 1 point on a share nine times in ten, but another choice of orbitals often changes a share by 10 to 60% of itself, and typically moves a centre by 0.1 eV, or by 0.3 for an early metal's d and 0.7 for a metal's p."}, "notes": ["Our DFT code projects the states on free atoms' orbitals, made orthogonal by Löwdin's method, and our own script averages over energy, so counts and shares are approximate.", "A shell's centre is the mean energy of the middle 80% of its filled states, over all its element's atoms, and its marks are the means around their 10% and 90% points. Its count includes its share of the bonds, so a formally empty shell has one too.", "In our tests against measurement (in arXiv:1505.05245 and arXiv:2007.11150), r²SCAN put the d states of Zn and Cd 1.6 to 3.2 eV too high.", "Energies are from the Fermi level, and states are counted down to −12 eV, or −17 for Ba 5p and Zn 3d. A shell may have gaps between its marks, so its centre is a mean and needn't be a level. Weight in a distant band can pull a mark far out, and the centre too.", "Densities of states are of both spins, and are converged to about 5%, except beside narrow peaks and in dips. Those at the Fermi level are averaged over about 0.1 eV, so beside a steep edge they take in its tail.", "The rest of the states lies in shells that aren't named, such as most elements' outer s, or in no orbital, as between the atoms. Most metals' empty p shells aren't projected on, so their neighbours' counts and shares take in part of that weight.", "The empty d shell of Ba is projected on for the shares, and not for the counts.", "The d shell of Ba is wide enough to take in part of the neighbours' states, so its weight at the Fermi level can be too high.", "These states are calculated without spin–orbit coupling, which would split Ba 5p and Pt 5d."], "structure": {"cell": {"a": 12.873, "b": 9.727, "c": 8.661, "beta": 108.77}, "sites": [["Ba", "2a", 0, 0, 0], ["Ba", "2a", 0.0033, 0, 0.5072], ["Ba", "2a", 0.4724, 0, 0.9787], ["Ba", "2a", 0.4854, 0, 0.5135], ["Ba", "4b", 0.2147, 0.2337, 0.8578], ["Ba", "4b", 0.2373, 0.237, 0.3698], ["Pt", "2a", 0.2691, 0, 0.1363], ["Pt", "2a", 0.2684, 0, 0.6335], ["Pt", "4b", 0.426, 0.2746, 0.7148], ["Zn", "2a", 0.7748, 0, 0.1352], ["Zn", "2a", 0.8007, 0, 0.658]], "relaxed_in": "r²SCAN", "starting_structure": "a calculated one from the Alexandria database"}, "values": {"filled_shells": {"Ba 5p": {"electrons_per_atom": 6.0, "centre_eV": -14.22, "lower_mark_eV": -14.6, "upper_mark_eV": -13.9}, "Pt 5d": {"electrons_per_atom": 9.5, "centre_eV": -2.86, "lower_mark_eV": -3.4, "upper_mark_eV": -2.3}, "Zn 3d": {"electrons_per_atom": 10.0, "centre_eV": -7.48, "lower_mark_eV": -7.5, "upper_mark_eV": -7.4}}, "states_at_the_fermi_level_per_eV_per_atom": 0.64, "mean_states_per_eV_per_atom_in_ranges_from_the_fermi_level": {"−1.5 to 0 eV": 0.38, "−0.3 to 0 eV": 0.44, "0 to 0.3 eV": 0.86, "0 to 1.5 eV": 1.04}, "shares_at_the_fermi_level_percent": {"Ba 5d": 67, "Pt 5d": 4, "the rest": 29}, "states_at_the_fermi_level_per_eV_per_atom_of_its_element": {"Ba 5d": 0.75, "Pt 5d": 0.084, "Zn 3d": 0.004}}, "ground_state": {"method": "r²SCAN", "program": "our DFT code", "energy_above_hull_meV_per_atom": 80, "magnetic_order": "none"}, "notes_on_the_results": {"notes": ["Within 1.5 eV of the Fermi level the density of states, per eV and atom and averaged over about 0.1 eV, is highest (1.46) at the upper end of that range. Unaveraged, it is under 0.002, as in a gap or a very light band, from about −1.74 to −1.29 eV."]}, "run_times": {"this_property": ["Our DFT code, r²SCAN single point with density of states, 2 runs (14 atoms, 5×5×5 k-mesh, 648-point k-mesh for the density of states): 2.0 to 5.7 min each on 16 vCPUs.", "Of these, the runs added for the analysis of the shells (methods run: r²SCAN) used 31 vCPU-minutes.", "Of these, the runs added for the analysis of the Fermi level (methods run: r²SCAN) used 91 vCPU-minutes.", "A calculation may also rest on runs that weren't added for it."]}}